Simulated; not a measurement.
{"formula": "Cs2Cu3TiF12", "space_group": "P2_1/c", "property": "phonon spectrum", "method": {"name": "harmonic phonons by finite displacements in r²SCAN", "program": "The DFT code for the forces and phonopy 4.13 for the interpolation, with our own scripts for the force constants and sums", "known_error": "In our tests of r²SCAN on magnetic insulators, mostly with a U, the highest optical frequency at Γ, without any longitudinal shift, was typically 1% from the measured one and at worst 35% (17 crystals), and the entropy, which lacks the spins' part, up to 22% too low (4)."}, "notes": ["The force constants are from frozen waves at 8 distinct wavevectors, on a superlattice that is at least 14 Å across.", "The LO–TO splitting is from Born charges and ε∞ found by perturbation theory with PBEsol+U, on the crystal as relaxed in PBEsol+U, with a U of 7 eV on Cu, so the longitudinal modes and the highest frequency are less sure than the rest.", "The optical frequencies at Γ are without the shift of the longitudinal modes.", "The sums over the modes are given whether or not the crystal survives to each temperature, and leave out anharmonicity, thermal expansion and the spins' part.", "An instability between the calculated wavevectors could be missed, as could a weak one to a uniform strain.", "The Debye temperature is that of a Debye spectrum with the same mean frequency, and can lie far from the usual one, which rests on the sound waves.", "The dispersion's lines are in the reciprocal axes of the conventional cell, and run from Γ up to the wave that doubles the primitive cell. A point with * is interpolated, which is least sure for the lowest branches, and can make a real mode imaginary. At ζ = 0 the longitudinal modes have their shift for that direction. Only the lowest and the highest modes are listed, and … stands for the rest.", "Wavevectors q are in the reciprocal axes of the conventional cell.", "The remaining notes are on the crystal's structure and ground state.", "r²SCAN can choose the wrong magnetic order, or give one to a crystal that really has none."], "caution": "The crystal's structure or ground state is in some doubt; see the notes after the results.", "structure": {"cell": {"a": 7.812, "b": 7.022, "c": 12.178, "beta": 121.83}, "sites": [["Cs", "4e", 0.3418, 0.0033, 0.6154], ["Cu", "2a", 0, 0, 0], ["Cu", "4e", 0.0116, 0.2257, 0.2576], ["Ti", "2b", 0.5, 0, 0], ["F", "4e", 0.0316, 0.7133, 0.6062], ["F", "4e", 0.0615, 0.529, 0.8186], ["F", "4e", 0.0974, 0.1718, 0.141], ["F", "4e", 0.3346, 0.5452, 0.5661], ["F", "4e", 0.3341, 0.6523, 0.3558], ["F", "4e", 0.3525, 0.218, 0.9122]], "relaxed_in": "r²SCAN", "starting_structure": "a calculated one from the Materials Project"}, "values": {"has_imaginary_modes": false, "highest_frequency_cm-1": 630, "optical_frequencies_at_gamma_cm-1": [30, 41, 42, 42, 46, 47, 47, 48, 52, 52, 54, 58, 60, 62, 71, 73, 76, 78, 79, 84, 86, 88, 94, 96, 103, 107, 107, 111, 115, 117, 121, 132, 132, 134, 137, 143, 147, 149, 151, 158, 159, 160, 162, 169, 171, 173, 179, 179, 188, 189, 195, 202, 209, 212, 213, 227, 227, 253, 258, 265, 268, 273, 274, 276, 279, 284, 284, 284, 291, 292, 295, 301, 307, 324, 328, 331, 333, 351, 367, 393, 393, 398, 429, 453, 455, 458, 472, 473, 496, 514, 521, 526, 533, 536, 538, 543, 561, 564, 564, 564, 571, 593, 598, 599, 610], "highest_longitudinal_frequency_at_gamma_cm-1": 630, "frequencies_at_zone_boundary_cm-1": {"q = (0, 0, 1/2)": [23, 23, 28, 28, 42, 42, 44, 44, 50, 50, 52, 52, 57, 57, 59, 59, 70, 70, 74, 74, 76, 76, 79, 79, 88, 88, 98, 98, 107, 107, 113, 113, 124, 124, 127, 127, 139, 139, 143, 143, 155, 155, 160, 160, 163, 163, 168, 168, 175, 175, 187, 187, 196, 196, 204, 204, 210, 210, 241, 241, 256, 256, 259, 259, 273, 273, 278, 278, 279, 279, 285, 285, 293, 293, 304, 304, 327, 327, 346, 346, 353, 353, 398, 398, 403, 403, 460, 460, 465, 465, 489, 489, 513, 513, 537, 537, 539, 539, 554, 554, 566, 566, 580, 580, 598, 598, 618, 618], "q = (1/2, 1/2, 1/2)": [28, 28, 32, 32, 44, 44, 45, 45, 47, 47, 47, 47, 53, 53, 53, 53, 72, 72, 78, 78, 83, 83, 93, 93, 93, 93, 103, 103, 116, 116, 119, 119, 122, 122, 126, 126, 130, 130, 147, 147, 149, 149, 150, 150, 160, 160, 170, 170, 178, 178, 179, 179, 189, 189, 206, 206, 213, 213, 259, 259, 263, 263, 268, 268, 273, 273, 278, 278, 283, 283, 293, 293, 293, 293, 305, 305, 324, 324, 330, 330, 336, 336, 397, 397, 417, 417, 463, 463, 472, 472, 475, 475, 499, 499, 525, 525, 528, 528, 570, 570, 573, 573, 594, 594, 599, 599, 610, 610], "q = (1/2, 0, 1/2)": [30, 30, 37, 37, 41, 41, 46, 46, 46, 46, 55, 55, 59, 59, 64, 64, 69, 69, 71, 71, 77, 77, 83, 83, 88, 88, 91, 91, 109, 109, 116, 116, 126, 126, 130, 130, 136, 136, 139, 139, 153, 153, 158, 158, 167, 167, 170, 170, 177, 177, 186, 186, 198, 198, 203, 203, 217, 217, 243, 243, 258, 258, 262, 262, 273, 273, 275, 275, 279, 279, 286, 286, 294, 294, 302, 302, 325, 325, 346, 346, 361, 361, 394, 394, 403, 403, 461, 461, 474, 474, 496, 496, 507, 507, 520, 520, 527, 527, 543, 543, 580, 580, 587, 587, 599, 599, 618, 618], "q = (1/2, 1/2, 0)": [32, 32, 38, 38, 43, 43, 46, 46, 49, 49, 51, 51, 54, 54, 57, 57, 72, 72, 76, 76, 85, 85, 89, 89, 92, 92, 100, 100, 105, 105, 119, 119, 124, 124, 131, 131, 140, 140, 141, 141, 142, 142, 156, 156, 162, 162, 171, 171, 173, 173, 178, 178, 191, 191, 202, 202, 232, 232, 241, 241, 262, 262, 268, 268, 275, 275, 277, 277, 283, 283, 294, 294, 298, 298, 303, 303, 324, 324, 327, 327, 347, 347, 387, 387, 425, 425, 469, 469, 471, 471, 474, 474, 495, 495, 524, 524, 537, 537, 543, 543, 595, 595, 596, 596, 600, 600, 602, 602], "q = (0, 1/2, 0)": [32, 32, 35, 35, 42, 42, 44, 44, 51, 51, 54, 54, 55, 55, 66, 66, 69, 69, 75, 75, 77, 77, 84, 84, 92, 92, 101, 101, 104, 104, 112, 112, 127, 127, 134, 134, 136, 136, 142, 142, 150, 150, 159, 159, 160, 160, 167, 167, 174, 174, 178, 178, 189, 189, 192, 192, 230, 230, 239, 239, 258, 258, 273, 273, 275, 275, 277, 277, 283, 283, 296, 296, 296, 296, 304, 304, 325, 325, 329, 329, 341, 341, 388, 388, 424, 424, 457, 457, 473, 473, 488, 488, 490, 490, 535, 535, 543, 543, 556, 556, 565, 565, 590, 590, 598, 598, 614, 614], "q = (0, 1/2, 1/2)": [33, 33, 34, 34, 45, 45, 45, 45, 48, 48, 54, 54, 56, 56, 60, 60, 74, 74, 74, 74, 78, 78, 82, 82, 88, 88, 102, 102, 105, 105, 116, 116, 123, 123, 133, 133, 134, 134, 143, 143, 158, 158, 161, 161, 163, 163, 166, 166, 168, 168, 179, 179, 191, 191, 193, 193, 209, 209, 255, 255, 261, 261, 273, 273, 275, 275, 277, 277, 286, 286, 292, 292, 296, 296, 303, 303, 327, 327, 330, 330, 337, 337, 395, 395, 415, 415, 466, 466, 466, 466, 476, 476, 522, 522, 529, 529, 534, 534, 564, 564, 564, 564, 566, 566, 599, 599, 625, 625], "q = (1/2, 0, 0)": [34, 37, 39, 41, 41, 41, 42, 44, 45, 49, 51, 51, 53, 58, 60, 63, 65, 70, 72, 72, 77, 79, 83, 84, 88, 92, 94, 100, 105, 108, 111, 121, 121, 122, 131, 132, 133, 135, 140, 156, 157, 158, 160, 160, 163, 166, 167, 168, 169, 173, 182, 182, 192, 194, 207, 211, 212, 230, 230, 232, 254, 264, 265, 273, 273, 274, 275, 276, 280, 284, 290, 290, 293, 295, 300, 302, 327, 327, 327, 335, 351, 384, 392, 393, 397, 429, 455, 465, 470, 471, 475, 495, 502, 518, 521, 523, 532, 535, 543, 562, 564, 565, 584, 585, 599, 599, 624, 624]}, "dispersion_cm-1": {"(ζ, 0, 0)": {"ζ = 0": [0, 0, 0, 30, 41, 42, 46, 47, 47, 48, 52, 52, 52, 54, 58, 60, 63, 72, "…", 592, 598, 599, 610, 622], "ζ = 1/4*": [23, 25, 32, 33, 40, 42, 44, 46, 49, 50, 53, 54, 55, 58, 62, "…", 587, 598, 598, 612, 623], "ζ = 1/2": [34, 37, 39, 41, 41, 41, 42, 43, 45, 49, 51, 51, 53, 59, 60, "…", 585, 599, 599, 624, 625]}, "(0, ζ, 0)": {"ζ = 0": [0, 0, 0, 30, 41, 42, 43, 46, 47, 47, 48, 52, 54, 54, 58, 62, 66, 71, "…", 593, 598, 599, 609, 630], "ζ = 1/4*": [21, 26, 31, 37, 41, 42, 43, 44, 47, 50, 50, 50, 53, 56, 62, 63, "…", 598, 598, 602, 605, 625], "ζ = 1/2": [32, 32, 35, 35, 42, 42, 44, 44, 51, 51, 54, 54, 55, 55, 66, 66, 69, 69, 75, 75, 77, 77, 83, 83, 92, 92, 101, 101, 104, 104, "…", 556, 556, 565, 565, 590, 590, 598, 598, 614, 614]}, "(0, 0, ζ)": {"ζ = 0": [0, 0, 0, 30, 41, 42, 44, 47, 47, 47, 48, 52, 52, 54, 58, 60, 68, 71, "…", 591, 598, 599, 610, 628], "ζ = 1/4*": [16, 16, 27, 28, 38, 40, 45, 46, 47, 48, 50, 53, 54, 57, 58, 61, "…", 588, 598, 599, 612, 625], "ζ = 1/2": [23, 23, 28, 28, 42, 42, 44, 44, 49, 49, 53, 53, 57, 57, 59, 59, 70, 70, 74, 74, 76, 76, 79, 79, 88, 88, 98, 98, 107, 107, "…", 554, 554, 566, 566, 580, 580, 598, 598, 618, 618]}}, "density_of_states": {"bin_width_cm-1": 40, "percent_of_modes": [4, 16, 10, 11, 10, 4, 9, 7, 5, 3, 1, 5, 3, 5, 6, 2]}, "mean_frequency_cm-1": 249, "mean_frequency_by_element_cm-1": {"Cs": 50, "Cu": 215, "Ti": 360, "F": 281}, "debye_temperature_of_the_mean_frequency_K": 478, "widest_gap_cm-1": 0, "zero_point_energy_meV_per_atom": 46.3, "vibrational_free_energy_meV_per_atom": {"50 K": 45, "100 K": 41, "200 K": 24, "298 K": -3, "600 K": -124, "1000 K": -342}, "vibrational_entropy_J_per_K_mol_atoms": {"50 K": 4.6, "100 K": 11.1, "200 K": 21.9, "298 K": 29.9, "600 K": 45.9, "1000 K": 58.3}, "isochoric_heat_capacity_J_per_K_mol_atoms": {"50 K": 6.8, "100 K": 12.4, "200 K": 18.6, "298 K": 21.4, "600 K": 23.9, "1000 K": 24.6}, "isochoric_specific_heat_at_298_K_J_per_g_K": 0.526, "mean_on_site_force_constant_N_per_m": {"Cs": 24, "Cu": 247, "Ti": 493, "F": 121}, "rms_displacement_along_one_axis_at_298_K_Å": {"Cs": 0.171, "Cu": 0.103, "Ti": 0.106, "F": 0.152}, "rms_displacement_along_one_axis_at_0_K_Å": {"Cs": 0.053, "Cu": 0.044, "Ti": 0.045, "F": 0.072}, "rms_displacement_by_axis_at_298_K_Å": {"Cs": {"a": 0.188, "b": 0.159, "c": 0.153}, "Cu": {"a": 0.114, "b": 0.093, "c": 0.092}, "Ti": {"a": 0.095, "b": 0.116, "c": 0.11}, "F": {"a": 0.156, "b": 0.149, "c": 0.146}}}, "ground_state": {"method": "r²SCAN", "program": "dft", "energy_above_hull_meV_per_atom": 0, "magnetic_order": "antiferromagnetic"}, "notes_on_the_results": {"notes": ["The zone's boundary is listed only where a wave doubles the cell. The softest mode there has 59% of its kinetic energy on Cs, 24% on F and 14% on Cu. Cs moves furthest.", "The spectrum has no gap wider than 6 cm⁻¹.", "The forces are those of its calculated antiferromagnetic order at 0 K.", "The remaining notes are on the crystal's structure and ground state.", "Without a U, the gap in r²SCAN of a compound with moments on an open d shell can be several times too narrow."]}, "run_times": {"this_property": ["r²SCAN single point, 255 runs (spin-polarised): from 72 s (36 atoms, 64 k-points) to 6.8 min (72 atoms, 32 k-points) on 16 vCPUs (Intel Xeon), summing to 17 h.", "PBEsol+U single point, 3 runs (36 atoms, spin-polarised): from 22 s (18 k-points) to 64 s (72 k-points) on 16 vCPUs (Intel Xeon), summing to 1.9 min.", "PBEsol+U search for the lowest filling of the orbitals (36 atoms, 4 k-points, spin-polarised, light settings): 1.9 min on 4 vCPUs (Intel Xeon).", "PBEsol+U relaxation (36 atoms, 18 k-points, spin-polarised, 5 steps): 53 s on 16 vCPUs (Intel Xeon).", "PBEsol+U single point with band energies, 2 runs (36 atoms, 72 k-points, spin-polarised): 92 s (bands at 34 k-points) and 2.3 min (bands at 81 k-points) on 16 vCPUs (Intel Xeon).", "PBEsol+U DFPT permittivity and Born charges with their ground state (36 atoms, 18 k-points, further k-points of its own for the field's response, spin-polarised): 5.3 min on 16 vCPUs (Intel Xeon).", "phonopy, phonon spectrum and thermal properties from given force constants (36 atoms): 24 s on 4 vCPUs (Intel Xeon).", "phonopy, phonon density of states from given force constants (36 atoms): 4 s on 4 vCPUs (Intel Xeon).", "phonopy, phonon dispersion from given force constants (36 atoms): 2 s on 4 vCPUs (Intel Xeon).", "Together these used 273 vCPU-hours."]}}